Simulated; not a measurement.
{"formula": "BaIn6Ga2", "space_group": "P4/mmm", "property": "electric field gradients and quadrupole couplings", "method": {"name": "r²SCAN", "program": "dft", "known_error": "In our tests on 74 crystals, 83 quadrupole couplings of various elements lay typically 10% from the measured ones, and within 25% four times in five, though small ones can be far off."}, "notes": ["The gradients are for atoms at rest. Vzz is the tensor's principal value of largest size. A coupling is the size of eQVzz/h, for the isotope's tabulated quadrupole moment Q (Stone, IAEA, INDC(NDS)-0833, 2021). A site's number counts its element's sites in the structure's order.", "Spin–orbit coupling is left out, which can move the gradients at and beside In. In our tests it moved some heavy elements' by next to nothing, and Bi's in Bi₂Se₃ by over half."], "caution": "Some of these results are doubtful; see the notes after them.", "structure": {"cell": {"a": 4.674, "c": 10.845}, "sites": [["Ba", "1a", 0, 0, 0], ["In", "1b", 0, 0, 0.5], ["In", "1d", 0.5, 0.5, 0.5], ["In", "4i", 0, 0.5, 0.277], ["Ga", "2h", 0.5, 0.5, 0.1182]], "relaxed_in": "r²SCAN", "starting_structure": "a calculated one from the Alexandria database"}, "values": {"sites": {"Ba": {"Vzz_1e21_V_per_m2": 3.96, "asymmetry": 0.0, "isotope": "137Ba", "quadrupole_coupling_size_MHz": 22.6, "highest_NQR_line_MHz": 11.3}, "In1": {"Vzz_1e21_V_per_m2": null}, "In2": {"Vzz_1e21_V_per_m2": null}, "In3": {"Vzz_1e21_V_per_m2": 4.95, "asymmetry": 0.69, "isotope": "115In", "quadrupole_coupling_size_MHz": 92.5, "highest_NQR_line_MHz": 14.8}, "Ga": {"Vzz_1e21_V_per_m2": -0.27, "asymmetry": 0.0, "Vzz_axis": "along c (towards a neighbouring Ga)", "isotope": "69Ga", "quadrupole_coupling_size_MHz": 1.11, "highest_NQR_line_MHz": 0.553}}}, "ground_state": {"method": "r²SCAN", "program": "dft", "energy_above_hull_meV_per_atom": 80, "magnetic_order": "none"}, "notes_on_the_results": {"notes": ["In 10²¹ V/m², Vzz comes out as −0.44 (asymmetry 0.00) at In1 and +0.25 (asymmetry 0.00) at In2. That isn't given as a value, since it changes much with the k-points.", "At Ga, a coarser mesh of k-points changes the gradient by 6%.", "By Löwdin's projections, Ga's p orbital along the axis of Vzz holds 0.70 electrons, and the two across it 0.72 each on average. These counts move charge from anions to cations, so they compare only between sites with like neighbours, and to about 0.03 electron. In our tests an imbalance of under 0.2 electron followed the gradient poorly.", "At Ba and In3, a coarser mesh of k-points may change the gradient by up to a quarter, or by 0.04 × 10²¹ V/m² where it is small."]}, "run_times": {"this_property": ["r²SCAN single point with electric field gradients (9 atoms, 1,620 k-points): 17 s on 16 vCPUs (AMD EPYC).", "r²SCAN single point with electric field gradients (9 atoms, 768 k-points): 23 s on 4 vCPUs (AMD EPYC).", "r²SCAN single point (9 atoms, 384 k-points): 24 s on 4 vCPUs (AMD EPYC).", "Together these used 7.7 vCPU-minutes."]}}